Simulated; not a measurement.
{"material": "amorphous SiO₂/largely crystalline HfO₂ with an oxide layer of 50% Ce and 50% Cs, at 3.6×10¹⁴ cations/cm²", "family": "thinner and thicker dipole layers between amorphous silica and largely crystalline hafnia", "design": {"dopant": "Ce", "codopant": "Cs", "share": 50, "cations": 4}, "added_cations_1e14_per_cm2": {"Ce": 1.81, "Cs": 1.81}, "method": "Learned potentials made this structure. NEP89 quenched the two films, and PET-MAD relaxed them, and then, with every mass set to 25 u, melted the middle of the stack at 5000 K, held it at 3200 K for 4.5 ps, cooled it to 1400 K in 9 ps and then to 100 K, and relaxed it. r²SCAN at 500 eV (PAW, Γ point, dipole correction) then relaxed it for up to 12 steps, towards 0.12 eV/Å. Atoms tagged 0 stayed where the potentials put them, and those tagged 2 moved as one body. The undoped stacks' and crystalline oxides' values were calculated beforehand in the DFT code, with the same PAW files. A threshold shift is the vacuum step of a blank, which is the same stack with a layer of HfO₂, less this stack's. The blank's layer has as many cations as this one. What HSE06 adds to the blank is taken from a blank with eight. No cell was tested for whether bonds still join the silica to the hafnia.", "check_against_measurements": "At this dose the method failed its check. With La, Al and Y, mean shifts from the blank were 0.165 V off, where predicting no shift gives 0.166, though the three came out in the measured order. From the stack with no layer, which wasn't the check's zero, they were 0.05 V off. The measured values were interpolated or scaled from other doses, and the other elements and quantities are unchecked at this one. No measured shift was compared for Ce. No measured shift was compared for Cs.", "limits": "There is no silicon channel, gate metal or fixed charge, and the layer was put at the interface by hand. The potentials have no explicit long-range electrostatics. PET-MAD's energies favour large dipoles more than r²SCAN's do, so it probably exaggerates differences between layers. The slab's free faces can set its gap. The melt's height is fixed by an assumed volume for each oxide, which the added thickness mostly repeats.", "note": "This is one small glass. Its step scatters from glass to glass by 0.6 to 1.2 V, depending on the layer, so only the mean of many is a prediction. A state's shares are as the DFT code divides it among the atoms, and another division would give other shares.", "zero_of_the_shifts": "The blank only adds HfO₂ to HfO₂, which should shift nothing, yet its vacuum step lies 0.21 ± 0.05 V from that of the stack with no layer, for an unknown cause. So the zero of these shifts is unsure by about that much, and those from the blank were mostly more negative than the measured ones.", "threshold_shift_of_all_cells_V": {"mean": -0.886, "standard_error": 0.075, "cells": 119, "mean_from_the_stack_with_no_layer": -0.658}, "r2SCAN": {"vacuum_step_hafnia_less_silica_eV": -0.333, "slab_gap_eV": 1.51, "highest_filled_state_shares": {"Si": 0.0, "O": 0.95, "Hf": 0.04, "Ce": 0.01, "Cs": 0.0}, "lowest_empty_state_shares": {"Si": 0.0, "O": 0.04, "Hf": 0.0, "Ce": 0.96, "Cs": 0.0}, "threshold_shift_V": -0.829, "largest_force_left_eV_per_angstrom": 0.113, "dopants": {"Ce": {"effective_coordination_number": 3.89, "oxygen_bond_angstrom": 2.132, "share_of_its_oxygens_on_Si": 0.38, "share_of_its_oxygens_on_Hf": 0.62}, "Cs": {"effective_coordination_number": 5.41, "oxygen_bond_angstrom": 3.07, "share_of_its_oxygens_on_Si": 0.42, "share_of_its_oxygens_on_Hf": 0.83}}, "Si_O_Si_bridges": 42, "oxygens_on_one_Si": 12, "O_O_bonds": 0}, "structure_from_the_learned_potentials": {"cell_angstrom": [10.5, 10.5, 29.0], "elements": "Si Si O O Si O O Si O Si Si Si O O O O Si Si O O O O Si O O O O O Si O Si O O O O O Si O Si O Si O O O O O O O O O Si O Si Si Si Si O Si O O O O O Si Si O O O O O O Si O Hf O Hf O O O O O O O O O Hf O Hf Hf O O O O O O Hf Hf O Hf Hf O O O O O O Hf Hf O Hf Hf Hf O O Hf O Hf O O Hf O Hf O O Hf Hf O Hf O O O O O O Hf O O O O Hf O Hf O O Ce O Cs O O O O Cs Ce", "tags": "011000010001101000101101010110100101011010111000000101110001111011010101222121111121211212211212111121122221112122212222222212112221112211221111111111111", "positions_angstrom": [[4.136, 7.156, 6.69], [8.757, 9.611, 13.469], [7.554, 2.281, 11.21], [8.192, 3.64, 9.008], [0.783, 10.255, 6.342], [3.46, 0.611, 9.374], [5.888, 6.121, 8.908], [4.09, 8.018, 12.339], [10.328, 5.417, 8.286], [1.398, 2.364, 6.835], [1.23, 7.497, 6.261], [5.672, 1.441, 17.016], [8.69, 9.159, 11.853], [1.045, 3.868, 6.411], [2.491, 2.782, 10.332], [9.166, 0.664, 9.207], [3.33, 0.616, 7.766], [4.938, 7.411, 9.305], [4.345, 6.661, 13.198], [4.761, 0.127, 7.227], [6.271, 4.35, 12.206], [7.592, 5.136, 14.096], [5.347, 4.935, 7.886], [2.956, 0.806, 12.098], [4.253, 4.158, 8.795], [7.399, 10.42, 13.862], [7.31, 9.97, 7.443], [1.352, 6.52, 10.271], [9.028, 7.656, 11.417], [4.71, 5.647, 6.57], [8.643, 3.288, 10.533], [0.608, 2.029, 8.216], [0.932, 1.259, 5.706], [1.069, 0.526, 10.366], [3.703, 7.352, 8.248], [3.787, 4.809, 11.351], [5.804, 9.42, 7.511], [5.035, 2.592, 10.68], [7.631, 5.254, 12.466], [8.168, 1.87, 7.061], [0.009, 1.442, 9.588], [9.794, 10.191, 6.938], [5.709, 2.047, 13.207], [4.646, 9.286, 13.141], [1.932, 5.67, 12.839], [0.265, 6.257, 5.817], [1.03, 7.616, 7.89], [5.348, 8.243, 6.443], [2.071, 10.156, 7.36], [5.714, 8.797, 9.015], [7.937, 3.423, 7.434], [10.107, 2.649, 10.57], [8.584, 0.428, 7.685], [2.562, 1.16, 10.603], [3.861, 3.63, 10.258], [1.366, 6.85, 11.862], [6.418, 3.913, 7.258], [10.377, 4.962, 6.724], [2.784, 7.264, 5.833], [4.517, 7.604, 10.842], [8.733, 8.223, 14.32], [8.791, 4.512, 11.595], [10.141, 10.469, 13.611], [0.256, 6.779, 9.055], [3.532, 5.273, 12.883], [7.726, 6.752, 11.861], [2.973, 2.084, 7.137], [9.474, 7.457, 9.838], [0.846, 8.879, 5.49], [10.357, 7.191, 12.284], [8.918, 4.305, 6.48], [6.135, 2.729, 11.829], [3.583, 0.305, 23.445], [10.203, 7.303, 21.982], [6.069, 2.053, 21.682], [8.003, 2.605, 19.432], [6.066, 5.552, 21.689], [10.163, 0.424, 19.874], [5.262, 7.286, 19.843], [9.938, 3.617, 19.892], [4.785, 3.921, 19.827], [0.883, 5.31, 18.493], [0.817, 9.051, 21.69], [9.042, 5.72, 17.109], [0.815, 5.554, 21.695], [9.523, 5.495, 19.032], [0.998, 9.273, 18.238], [2.29, 2.054, 23.074], [9.461, 9.163, 18.991], [8.831, 3.802, 23.45], [8.792, 2.058, 21.486], [3.523, 0.53, 15.025], [9.051, 8.55, 17.147], [3.545, 2.06, 21.49], [2.194, 7.196, 19.903], [10.202, 3.803, 21.979], [2.497, 0.111, 16.941], [2.232, 3.223, 19.37], [5.859, 4.115, 14.814], [0.64, 1.978, 18.888], [6.067, 9.052, 21.686], [6.005, 5.064, 16.454], [3.749, 9.168, 18.009], [3.543, 9.051, 21.493], [3.581, 3.802, 23.448], [8.789, 5.552, 21.494], [2.289, 5.552, 23.078], [5.749, 8.996, 18.851], [2.391, 8.14, 12.24], [5.727, 5.642, 18.466], [2.288, 9.051, 23.077], [5.491, 0.323, 14.326], [8.831, 0.305, 23.44], [8.83, 7.303, 23.452], [7.538, 9.051, 23.074], [9.181, 2.126, 18.036], [10.206, 0.303, 21.973], [6.39, 3.802, 23.5], [3.54, 5.552, 21.492], [7.54, 2.054, 23.07], [3.58, 7.302, 23.447], [4.955, 0.303, 21.976], [6.392, 0.305, 23.5], [1.14, 3.801, 23.506], [2.469, 9.049, 19.554], [7.538, 5.551, 23.077], [4.072, 1.605, 17.38], [3.962, 2.053, 19.396], [1.142, 0.304, 23.5], [1.14, 7.305, 23.51], [6.39, 7.303, 23.502], [2.336, 0.713, 19.206], [7.498, 4.524, 19.09], [6.39, 7.432, 17.63], [4.952, 3.802, 21.974], [8.792, 9.049, 21.492], [1.163, 1.567, 17.002], [9.778, 7.341, 19.807], [0.818, 2.055, 21.686], [4.952, 7.301, 21.976], [4.883, 0.223, 19.893], [2.611, 5.289, 19.491], [3.818, 5.623, 18.01], [5.907, 10.453, 16.406], [1.872, 10.216, 13.679], [6.058, 2.316, 15.679], [1.649, 6.612, 16.099], [4.003, 4.327, 14.084], [6.329, 1.974, 18.39], [1.625, 9.434, 15.509], [7.529, 9.728, 19.076], [9.492, 2.578, 15.217], [8.007, 7.187, 16.062]]}, "structure_after_r2SCAN": {"cell_angstrom": [10.5, 10.5, 29.0], "elements": "Si Si O O Si O O Si O Si Si Si O O O O Si Si O O O O Si O O O O O Si O Si O O O O O Si O Si O Si O O O O O O O O O Si O Si Si Si Si O Si O O O O O Si Si O O O O O O Si O Hf O Hf O O O O O O O O O Hf O Hf Hf O O O O O O Hf Hf O Hf Hf O O O O O O Hf Hf O Hf Hf Hf O O Hf O Hf O O Hf O Hf O O Hf Hf O Hf O O O O O O Hf O O O O Hf O Hf O O Ce O Cs O O O O Cs Ce", "tags": "011000010001101000101101010110100101011010111000000101110001111011010101222121111121211212211212111121122221112122212222222212112221112211221111111111111", "positions_angstrom": [[4.136, 7.156, 6.69], [8.697, 9.655, 13.322], [7.587, 2.274, 11.19], [8.192, 3.64, 9.008], [0.783, 10.255, 6.342], [3.46, 0.611, 9.374], [5.888, 6.121, 8.908], [4.075, 7.974, 12.323], [10.328, 5.417, 8.286], [1.398, 2.364, 6.835], [1.23, 7.497, 6.261], [5.669, 1.325, 16.87], [8.661, 9.195, 11.709], [1.045, 3.868, 6.411], [2.487, 2.77, 10.325], [9.166, 0.664, 9.207], [3.33, 0.616, 7.766], [4.938, 7.411, 9.305], [4.297, 6.619, 13.195], [4.761, 0.127, 7.227], [6.277, 4.37, 12.076], [7.572, 5.122, 14.006], [5.347, 4.935, 7.886], [3.02, 0.782, 12.065], [4.253, 4.158, 8.795], [7.356, 10.496, 13.682], [7.31, 9.97, 7.443], [1.349, 6.498, 10.251], [9.013, 7.676, 11.364], [4.71, 5.647, 6.57], [8.67, 3.289, 10.522], [0.608, 2.029, 8.216], [0.932, 1.259, 5.706], [1.073, 0.517, 10.372], [3.703, 7.352, 8.248], [3.778, 4.787, 11.333], [5.804, 9.42, 7.511], [5.053, 2.574, 10.6], [7.629, 5.266, 12.388], [8.168, 1.87, 7.061], [0.016, 1.431, 9.587], [9.794, 10.191, 6.938], [5.688, 2.102, 13.126], [4.686, 9.232, 13.074], [1.888, 5.63, 12.795], [0.265, 6.257, 5.817], [1.03, 7.616, 7.89], [5.348, 8.243, 6.443], [2.071, 10.156, 7.36], [5.714, 8.797, 9.015], [7.937, 3.423, 7.434], [10.132, 2.65, 10.558], [8.584, 0.428, 7.685], [2.569, 1.152, 10.599], [3.859, 3.612, 10.243], [1.348, 6.835, 11.837], [6.418, 3.913, 7.258], [10.377, 4.962, 6.724], [2.784, 7.264, 5.833], [4.516, 7.555, 10.836], [8.629, 8.263, 14.141], [8.818, 4.526, 11.561], [10.08, 10.506, 13.489], [0.256, 6.779, 9.055], [3.488, 5.234, 12.858], [7.71, 6.759, 11.778], [2.973, 2.084, 7.137], [9.469, 7.463, 9.792], [0.846, 8.879, 5.49], [10.345, 7.226, 12.238], [8.918, 4.305, 6.48], [6.15, 2.739, 11.744], [3.617, 0.18, 23.222], [10.236, 7.177, 21.758], [6.103, 1.928, 21.458], [8.021, 2.486, 19.245], [6.1, 5.427, 21.465], [10.176, 0.296, 19.66], [5.286, 7.176, 19.626], [9.954, 3.492, 19.666], [4.812, 3.807, 19.595], [0.892, 5.19, 18.279], [0.851, 8.926, 21.466], [9.07, 5.582, 16.876], [0.849, 5.428, 21.472], [9.528, 5.371, 18.803], [1.021, 9.154, 18.039], [2.324, 1.928, 22.85], [9.477, 9.039, 18.779], [8.865, 3.676, 23.227], [8.826, 1.933, 21.263], [3.458, 0.463, 14.869], [9.098, 8.429, 16.927], [3.579, 1.935, 21.266], [2.176, 7.076, 19.723], [10.236, 3.678, 21.755], [2.486, -0.011, 16.79], [2.238, 3.109, 19.165], [5.845, 4.009, 14.67], [0.644, 1.862, 18.696], [6.101, 8.927, 21.463], [5.996, 4.902, 16.313], [3.752, 9.045, 17.802], [3.577, 8.926, 21.27], [3.614, 3.677, 23.225], [8.823, 5.427, 21.27], [2.322, 5.426, 22.855], [5.76, 8.876, 18.615], [2.382, 8.108, 12.202], [5.721, 5.512, 18.304], [2.322, 8.926, 22.853], [5.458, 0.315, 14.198], [8.865, 0.18, 23.217], [8.864, 7.178, 23.228], [7.571, 8.926, 22.851], [9.176, 1.977, 17.844], [10.239, 0.178, 21.75], [6.424, 3.676, 23.276], [3.574, 5.427, 21.268], [7.573, 1.928, 22.847], [3.614, 7.177, 23.223], [4.989, 0.178, 21.752], [6.426, 0.18, 23.276], [1.174, 3.676, 23.282], [2.491, 8.916, 19.37], [7.571, 5.426, 22.853], [4.068, 1.485, 17.194], [3.956, 1.941, 19.203], [1.176, 0.179, 23.276], [1.174, 7.18, 23.286], [6.423, 7.178, 23.279], [2.333, 0.591, 19.009], [7.522, 4.407, 18.875], [6.401, 7.299, 17.409], [4.986, 3.677, 21.751], [8.825, 8.924, 21.268], [1.165, 1.451, 16.808], [9.775, 7.212, 19.573], [0.851, 1.929, 21.463], [4.986, 7.175, 21.752], [4.888, 0.092, 19.667], [2.606, 5.174, 19.289], [3.816, 5.534, 17.822], [5.882, 10.338, 16.238], [1.79, 10.212, 13.578], [6.038, 2.202, 15.537], [1.644, 6.523, 15.943], [3.955, 4.253, 14.026], [6.336, 1.855, 18.225], [1.61, 9.306, 15.326], [7.545, 9.601, 18.819], [9.477, 2.568, 15.103], [8.024, 7.084, 15.868]]}, "run_times": ["melt and quench of 2 cells with the learned potential PET-MAD, 64 runs (153 atoms): 3,071 to 5,132 s each on 4 vCPUs (AMD EPYC, Intel Xeon).", "r²SCAN relaxation, 125 runs (153 atoms): 310 to 4,930 s each on 16 vCPUs (AMD EPYC, Intel Xeon).", "HSE06 single point, 4 runs (153 atoms): 398 to 984 s each on 16 vCPUs (AMD EPYC, Intel Xeon).", "r²SCAN relaxation, with no result as it passed its time limit: 21,604 s on 16 vCPUs (AMD EPYC)."]}